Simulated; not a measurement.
{"title": "Electromigration: the electrons' wind on Si as it jumps into a vacancy of ZrSi2", "method": "Plane-wave PAW DFT, at 570 eV with a Fermi–Dirac smearing of 0.1 eV and no spin–orbit coupling, in a cell of 120 sites at the cold lattice. r²SCAN relaxed this named jump's ends, from shaken starts, and its path, by a nudged elastic band of five images that also tried three routes to the side, and searched its start and top for lower electronic states. Other routes through the crystal weren't searched here. On a spline through that band, and with no further relaxation, 9 images (half of them by symmetry) gave self-consistent Hamiltonians on 4×4×4 k-points, which the program projected on s, p and d orbitals on 2×2×2. The highest energy is that of a parabola through the top three. The wind is from our own script, and not from that program. It sets each Hamiltonian into the infinite crystal, solves for the scattered waves at the Fermi level (broadened by 0.06 eV) to all orders, fills them as a current would with one relaxation time for all, and sums their work on the atom and its yielding neighbours. Between images it interpolates the Hamiltonians by a cubic, and takes more points of that wherever the force peaks. PBEsol, RPBE and LAK take the same path, scaled to each one's own volume of the crystal, and start from the same spin state. This is a jump in the bulk, whereas atoms in a thin line mostly move along its boundaries and faces. LAK's energies aren't given.", "our tests": "From cells of 64 sites to ones of 108 or 125, r²SCAN's K changed by 1 to 11% for the own atoms of Al, Cu and Mo, by 9 µΩ·cm (over half of a value near zero) for Rh's, and by 40% for Ni in NiAl. From about 100 sites to twice as many, it changed by 7% for that jump and by 4% for one of Al in CuAl2. Twice as many images changed it by 2% or less for Mn in Cu and Nb in Al3Nb, by 3 and 12 µΩ·cm (17% and nearly all, of values near zero) for Ir in IrAl and Rh in RhSi, and by 6 to 48% for Co in Cu, Rh, Ir, W and Co2Si, whose electronic state seems to switch on the way. A band of 11 images changed it by at most 5% in five crooked jumps, and twice the broadening raised Mo's by 11%. On unrelaxed jumps in PBEsol, a rough second route through the program's own linear response gave the force at the top within about 15% in Cu and Al and 35% in Mo. The single relaxation time is untested, and matters most where electrons and holes nearly cancel.", "lab check": "This method missed its lab check. Against 14 firmly measured effective charges times resistivities, nearly all in noble or simple metals, the main method had the wrong sign in 1 (sodium, whose cold cell distorted), and erred by a factor of 1.7 on average, with a wrong sign counted as tenfold. Against 14 less certain ones it had the wrong sign in 4, and the factor was 3.3. In transition metals its sign was wrong in 3 of 4. Most measurements include the direct force, and laboratories differ severalfold. We found none for Ru, Mo, Rh, Ir, W or a compound.", "host": {"formula": "ZrSi2", "structure": "C49", "space group": "Cmcm (63)", "a, b and c in r²SCAN, Å": [3.689, 14.871, 3.665]}, "jump": {"sites": "from the Si site 4c (number 2) to another", "length, Å": 2.6, "in units of a, b and c": [-0.5, 0.0, -0.5], "its path, in r²SCAN": "With its copies this jump leads only within layers. By itself it then carries matter only that way, so K along the jump needn't be that of the drift."}, "result": {"about": "K is the current's work over the whole jump, divided by the jump's length, the charge e and the current density. It's negative where the atom is pushed along the electrons' flow, towards the anode, and K over the metal's resistivity is the wind's part of this jump's effective charge Z*. The field's direct force isn't in it. An element's measured Z* combines all the jumps that carry it through the crystal, and a solute's also has the flow of vacancies around it.", "the wind's coefficient K, in µΩ·cm, for a current along the jump": {"r²SCAN": -213, "PBEsol": -198, "RPBE": -209, "LAK": -210}, "K with the Fermi level 0.05 eV lower and higher, in r²SCAN": [-244, -184], "direction": "As calculated, with the current along the jump, the wind pushes it along the electrons' flow in each method, and their range is 7% of their mean. K's real sign may be the opposite, since this method often had the wrong sign against the few, uncertain measurements in transition metals. This record's doubts may reach the sign too.", "K for other currents, over the jump's length in their direction, in r²SCAN": {"along a": -207, "along c": -218}, "the size of its mean force at 10 MA/cm², in r²SCAN, eV/µm": 0.21, "the highest energy over the start, with no current, eV": {"r²SCAN": 0.9, "PBEsol": 0.74, "RPBE": 0.76}, "rates": {"about": "The common logarithm of (kT/h) exp(−E/kT), per second, for this jump once the vacancy is there, with the highest energy as E. The prefactor is assumed, so it may be a power of ten or two off. In our tests, larger cells changed such barriers by up to 7%, or by up to about 2.5 powers of ten at 105 °C.", "105 °C": {"r²SCAN": 0.9, "PBEsol": 3.0, "RPBE": 2.8}, "400 °C": {"r²SCAN": 6.4, "PBEsol": 7.6, "RPBE": 7.5}}}, "along the path, in r²SCAN": {"the atom's progress along the jump at each image, Å": [0.0, 0.31, 0.64, 0.97, 1.3, 1.63, 1.96, 2.29, 2.6], "energy at each image, eV": [0.0, 0.18, 0.51, 0.79, 0.9, 0.79, 0.51, 0.18, 0.0], "K in each stretch between images, µΩ·cm": [-235, -246, -201, -169, -169, -201, -247, -235], "its nearest atoms in r²SCAN, Å": {"at the start": ["1 Si at 2.56", "1 Si at 2.58", "1 Si at 2.59", "1 Zr at 2.82", "2 Zr at 2.83", "1 Zr at 2.84"], "at the top": ["2 Zr at 2.62", "4 Si at 2.88", "2 Si at 3.12"]}, "the whole defect's resistivity, µΩ·cm per at.%": {"by our script, with Ziman's formula, along the jump": {"at the start": 41.4, "at the middle image": 31.4}, "at the start, as a mean over directions": {"by that formula": 63.2, "by the program's own solver, in r²SCAN": 44.9}}}, "doubts": ["Some of these results are doubtful; see the notes after them."], "series": ["The electrons' wind on the host atoms in conductors for wiring"], "structures, in r²SCAN": {"crystal": {"primitive vectors, Å": [[0.0, 0.0, -3.6654], [-3.6887, 0.0, 0.0], [-1.8443, 7.4354, 0.0]], "atoms, Å": ["Zr -3.6887 1.575 -0.9164", "Zr -1.8443 5.8604 -2.7491", "Si -1.8443 0.7683 -2.7491", "Si -3.6887 6.6671 -0.9164", "Si -1.8443 3.7137 -0.9164", "Si -3.6887 3.7217 -2.7491"], "supercell, in primitive vectors": [[-2, -2, -1], [2, -2, -1], [2, -3, 1]]}, "the jump's two sites, Å": [[-1.8443, 3.7137, -0.9164], [-3.6887, 3.7217, -2.7491]], "the atom and its nearest at the start, from its first site": ["Si 0.008 0.004 -0.006", "Si 1.818 0.011 1.802", "Si 1.827 0.003 -1.833", "Si -1.842 0.026 1.812", "Zr 0.056 2.147 -1.833", "Zr -1.844 -2.136 0.052", "Zr 1.858 -2.144 0.003", "Zr 0.007 2.158 1.845", "Si -0.042 -2.845 -1.834", "Si -1.843 2.873 -0.019", "Si 0.004 -2.936 1.838", "Si 1.855 2.945 0.004", "Si 0.008 0.004 -3.661", "Si 0.002 0.008 3.67", "Si 3.698 -0.002 0.006", "Si -3.697 0.005 -0.007", "Si -0.007 -4.437 -0.019", "Zr -1.844 -2.13 3.663"], "the atom and its nearest at the top, from its first site": ["Si -0.922 0.004 -0.917", "Zr -1.894 -2.222 0.056", "Zr 0.05 2.23 -1.889", "Si -0.016 0.011 -3.646", "Si -1.828 -0.003 1.813", "Si 1.822 0.022 -1.8", "Si -3.667 -0.014 -0.033", "Si -0.029 -2.847 -1.815", "Si -1.816 2.855 -0.018", "Zr -1.845 -2.141 -3.685", "Zr 0 2.149 1.852", "Zr -3.715 2.148 -1.833", "Zr 1.871 -2.14 0.001", "Si -3.704 0 -3.67", "Si 1.86 0.009 1.837", "Si -3.676 -2.892 -1.835", "Si 1.832 2.9 0.002", "Si -1.854 2.912 -3.663", "Si 0.01 -2.904 1.831", "Zr 1.848 -2.142 -3.665", "Zr -3.692 2.15 1.832"]}, "notes_on_the_results": {"doubts": ["Our script's resistivity of the defect at rest is 41% above that of the program's own solver, so its models or its single relaxation time may not suit this case."]}, "run_times": ["r²SCAN relaxation of the perfect crystal (6 atoms): 23 s on 8 vCPUs (AMD EPYC).", "r²SCAN relaxations and nudged elastic band in the DFT code (119 atoms): 3,862 s on 16 vCPUs (AMD EPYC).", "r²SCAN single points along a jump, with their models in local orbitals, in the DFT code (119 atoms): 6,008 s on 32 vCPUs (Intel Xeon).", "PBEsol stresses of the perfect crystal, for its volume, in the DFT code (6 atoms): 41 s on 8 vCPUs (AMD EPYC).", "PBEsol single points along a jump, with their models in local orbitals, in the DFT code (119 atoms): 2,010 s on 32 vCPUs (Intel Xeon).", "RPBE stresses of the perfect crystal, for its volume, in the DFT code (6 atoms): 40 s on 8 vCPUs (AMD EPYC).", "RPBE single points along a jump, with their models in local orbitals, in the DFT code (119 atoms): 4,019 s on 32 vCPUs (Intel Xeon).", "LAK stresses of the perfect crystal, for its volume, in the DFT code (6 atoms): 53 s on 8 vCPUs (AMD EPYC).", "LAK single points along a jump, with their models in local orbitals, in the DFT code (119 atoms): 1,800 s on 32 vCPUs (AMD EPYC).", "r²SCAN residual resistivity in the DFT code (119 atoms): 381 s on 16 vCPUs (AMD EPYC)."]}